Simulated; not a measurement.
{"formula": "VIr", "space_group": "Cmmm", "property": "an error bar on a formation energy", "method": {"name": "BEEF-vdW's ensemble, starting from the crystal as relaxed in r²SCAN", "program": "VASP 6.6.1", "settings": {"compare": "elements"}, "run_in": "BEEF-vdW", "as_run": ["Energies in BEEF-vdW, by VASP. Each spread is one standard deviation over its ensemble of functionals, with the structures and densities held.", "The crystal was relaxed again in BEEF-vdW, from its ground state's magnetic order, and its volume grew by 2.2% and it lost its moments."], "by_quantity": ["formation energy: BEEF-vdW, with its ensemble's spread"], "in_general": "The crystal, its elements and competing phases are relaxed in BEEF-vdW, a trained functional with an ensemble of variants (Wellendorff et al., 2012). Of our 124 nonmagnetic compounds, 65% had a measured enthalpy within one spread. BEEF-vdW's formation enthalpies were 0.18 eV per atom too shallow for insulators, 0.12 for carbides, nitrides and borides, and about right for intermetallics. The spread misses errors that all variants share, as in NiO. VASP gives the energies, their parts, forces and stresses, and ASE makes the ensemble's members from the parts. Our own scripts step the structures to their minima, take differences between phases, and work out the members' spread and shares."}, "notes": ["Energies in BEEF-vdW, by VASP. Each spread is one standard deviation over its ensemble of functionals, with the structures and densities held.", "It wasn't set against any competing phase.", "All the ensemble's functionals are GGAs, so its spread leaves out what a U or exact exchange would do to d or f electrons with moments. Our 124 test compounds had no moments."], "values": {"formation_energy_in_BEEF-vdW_in_eV_per_atom": -0.52, "spread_of_the_formation_energy_over_BEEF-vdW's_ensemble_in_eV_per_atom": 0.067}, "structure": {"cell": {"a": 5.747, "b": 6.731, "c": 2.811}, "sites": [["V", "4g", 0.2034, 0, 0], ["Ir", "4j", 0, 0.2833, 0.5]], "relaxed_in": "r²SCAN", "starting_structure": "a measured one from the Crystallography Open Database"}, "notes_on_the_results": {"notes": ["The crystal was relaxed again in BEEF-vdW, from its ground state's magnetic order, and its volume grew by 2.2% and it lost its moments.", "Formation energy: −0.520 eV per atom, with a spread of 0.067, from bcc V (space group Im-3m) and fcc Ir (space group Fm-3m)."], "on_the_method": {"uncertainty_of_the_calculation": {"formation energy": "0.07 eV per atom"}}}, "run_times": {"this_calculation": ["VASP, BEEF-vdW single point, 4 runs (8 atoms): from 61 s (40 k-points, spin-polarised, light settings) to 5.0 min (432 k-points, spin-polarised) on 16 vCPUs, summing to 13 min.", "The learned potential PET-OMat, finite-difference Hessian to precondition DFT's relaxation, 2 runs (8 atoms): 10 to 11 s each on 4 vCPUs (AMD EPYC).", "VASP, BEEF-vdW relaxation, 2 runs (8 atoms): 4.4 min (192 k-points, 4 steps) and 6.5 min (432 k-points, 3 steps) on 16 vCPUs (AMD EPYC).", "VASP, BEEF-vdW single point with its error ensemble, 3 runs: from 21 s (1 atom, 19×19×19 k-mesh) to 2.2 min (8 atoms, 432 k-points) on 16 vCPUs, summing to 2.9 min.", "Together these used 7.3 vCPU-hours."]}}